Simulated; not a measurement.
{"formula": "Tb3ONSe2", "space_group": "C2/m", "property": "point defect", "of": {"defect": "S on N's site"}, "method": {"name": "r²SCAN supercell at one k-point, searched from several starting structures in PBEsol, relaxed in VASP, given its energies by single points in our DFT code, corrected for its size, and set against HSE06's band edges", "program": "VASP 6.6.1 for the supercells' structures, with our DFT code for their energies, our DFT code for the band edges and the permittivity, and pydefect 0.10.1 for the correction", "known_error": "Twenty donors' levels were 0.15 eV from measured ones on average, but the seven deeper than 0.1 eV were 0.4 off and the worst 1.4; formation energies were 0.5 eV off for Schottky and Frenkel pairs, nearly all in halides, and a like calculation of neutral oxygen vacancies was 0.8 eV off. All those tests but the oxygen vacancies' had VASP's energies for the supercells, and not our DFT code's. The cells weren't relaxed again in our DFT code, which would usually change the energies only slightly."}, "notes": ["Charges from +1 to −1 were calculated, in a supercell of 56 atoms whose images lie 9.7 Å apart. There, at one mean-value k-point, away from Γ, VASP relaxed ten defect structures with PBEsol, and then, with r²SCAN, the best at each charge that the defect held. A relaxation stops, often at its first step in the second functional, once it is predicted to gain under 4 meV more in the first or 8 meV in the second, and that gain is counted. One that runs out of steps may have up to 50 meV left. The size correction (after Kumagai and Oba) uses a static permittivity of 13.0 to 16.6 by axis.", "Aligned by the mean electrostatic potential, HSE06's valence-band top lies 0.35 eV below r²SCAN's, and its conduction-band bottom 0.13 eV above r²SCAN's, whose gap is 2.45 eV with the supercell's settings. The 4f electrons of Tb are held in the core, so any band edge, level or trapping that they would bring is left out. Unless it is said below, a deep level stays put while those edges move, so its depth changes by that edge's shift.", "The remaining notes are on the crystal's structure and ground state.", "Tb is calculated as trivalent, with its 4f electrons held in the core, so their moment and levels are left out. Its PAW file is pslibrary's, regenerated with an added f projector that was set by agreement with VASP.", "Tb's filled 4f level can really lie above the anions' bands, and narrow the gap greatly.", "The gap in r²SCAN is usually too narrow, unless a real 4f level lies inside it."], "caution": "Some of these results are doubtful; see the notes after them.", "values": {"host_band_gap_eV": 2.94, "stable_charges": [1, 0], "further_charges_may_be_stable": true, "transition_levels": [{"charges": "+1/0", "above_valence_band_eV": 2.88, "below_conduction_band_eV": 0.06, "kind": "shallow donor"}], "formation_energy_with_fermi_level_at_valence_band_top_eV": {"+1": -1.5, "0": 1.37}, "formation_energy_with_fermi_level_in_mid_gap_eV": -0.04, "growth_for_these_energies": {"favours_the_defect": "most", "chemical_potentials_from_elements_at_0_K_eV": {"S": -3.02, "N": -2.32}, "in_equilibrium_with": ["solid Tb₄N₂Se₃ from the Materials Project", "solid Tb₂O₂Se from the Materials Project", "solid Tb₅Se₆ from Alexandria", "solid Tb₃Se₄ (structure by analogy)", "solid Tb₂O₂S from the Materials Project"]}}, "structure": {"cell": {"a": 15.548, "b": 3.914, "c": 9.753, "beta": 98.17}, "sites": [["Tb", "4i", 0.0476, 0, 0.2586], ["Tb", "4i", 0.1943, 0, 0.675], ["Tb", "4i", 0.3926, 0, 0.0555], ["O", "4i", 0.4627, 0, 0.8623], ["N", "4i", 0.0952, 0, 0.811], ["Se", "4i", 0.2141, 0, 0.1497], ["Se", "4i", 0.3702, 0, 0.5289]], "relaxed_in": "r²SCAN", "starting_structure": "a calculated one from the Materials Project"}, "ground_state": {"method": "r²SCAN", "program": "our DFT code", "energy_above_hull_meV_per_atom": 2, "magnetic_order_without_4f_moments": "none"}, "notes_on_the_results": {"notes": ["The formation energies and levels are from single points in our DFT code with r²SCAN, at the same k-point, on the structures that VASP relaxed: the perfect cell's and the defect's at a charge of +1. The elements' energies are our DFT code's too, as the chemical potentials are. The structures, the spins, the orbitals that decide which states count and the band masses are VASP's. So are r²SCAN's own gap and band edges above. Our DFT code holds the 4f electrons of Tb in the core too, with an f projector that was set by agreement with VASP.", "The level (+1/0) is shallow: no deeper state of its electron was found by a search that began in PBEsol, and a hydrogen-like model with a calculated band mass of 0.97 free-electron masses binds it by roughly 0.059 eV.", "At a charge of +1, it has 4 Tb at 2.57 to 2.68 Å and 2 O at 3.07 Å, where N had 4 Tb at 2.17 to 2.34 Å and 2 O at 2.94 Å, and lies 0.3 Å off the site.", "The competing phases have Tb only as trivalent, so a real phase with another valence could raise the defect's least cost. These energies put the crystal 2 meV per atom above its competing phases of other formulas, which is within the functional's error, so it is taken as level with them, which narrows the chemical potentials' range or fixes them.", "At a charge of −1 the extra electrons spread widely from each of the search's usual starting structures that settled in PBEsol, whose conduction band lies too low. So four distorted starting structures were relaxed again at a k-point where that band lies 0.32 eV higher. None gave a settled structure with those electrons localised in the gap. A DX centre isn't ruled out.", "N₂ and O₂ are taken as no richer than at 1000 K and 1 bar, and all else is at 0 K. With the Fermi level less than 1.50 eV above the valence-band top its energy is below zero, so it would form until it had pushed the Fermi level back. The supercell's shape and volume were held, and the strain around this S reaches its images, so the formation energies may be too high or too low.", "Only the nearest neighbours are listed, so longer bonds may be left out. HSE06 often makes so wide a gap too narrow, by a few tenths of an eV or, in the widest, by over 2 eV, so levels may lie further from one edge or both than is given, and one just inside the true gap may be missed. The edges' error also passes into the formation energies of charged states, and of those with a shallow or localised carrier."]}, "run_times": {"this_property": ["Our DFT code, r²SCAN single point (14 atoms, 36 k-points): 11 s on 4 vCPUs (AMD EPYC).", "Our DFT code, HSE06 single point with band energies (14 atoms, 36 k-points, bands at 2 k-points): 2.6 min on 16 vCPUs (AMD EPYC).", "Our DFT code, r²SCAN single point with band energies (14 atoms, 81 k-points, bands at 4 k-points): 24 s on 4 vCPUs (AMD EPYC).", "Our DFT code, r²SCAN DFPT Γ-point phonons, permittivity and Born charges with their ground state (14 atoms, 60 k-points, 768-point k-mesh for the field's response in a reduced basis): 24 min on 16 vCPUs (AMD EPYC).", "pydefect, finite-size charge corrections, 9 runs: 2 s each on 4 vCPUs (Intel Xeon), summing to 18 s.", "Our DFT code, r²SCAN single point, 2 runs (56 atoms, 1 k-point): 14 s and 29 s (charged cell) on 16 vCPUs (Intel Xeon).", "Its runs, timed or not, include those on the perfect crystal, and any on an element, but not those behind its hull of competing phases."]}}